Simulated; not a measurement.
{"formula": "Sr3Ir4Ga4", "space_group": "I-43m", "property": "dilute substitutional solute", "of": {"solute": "Cu"}, "method": {"name": "r²SCAN supercell, relaxed in a fixed cell and corrected for its strain", "program": "dft", "known_error": "In pure non-magnetic metals, plain r²SCAN missed 22 measured heats of solution by 0.13 eV on average and up to 0.5, 32 changes of volume by 0.6 Å³ and up to 3.8, with transition metals' the worst, and 18 bindings with a vacancy by 0.07 eV and up to 0.2, and all three heats at saturation were 0.3 to 0.7 eV too high; no compound was checked."}, "notes": ["One atom of Cu took the place of one of Ir or Ga or Sr in a supercell of 55 atoms that repeats every 11.0 Å, and the atoms were relaxed in the fixed cell. Each of three unlike sites was calculated.", "The values leave out spin–orbit coupling."], "values": {"replaces": "Ir", "heat_of_solution_from_its_element_eV": -0.18, "chemical_potential_of_the_replaced_atom_for_that_heat_from_its_element_eV": -0.78, "heat_of_solution_at_saturation_eV": -0.14, "change_of_volume_Å3_per_solute_atom": -0.4}, "structure": {"cell": {"a": 7.75}, "sites": [["Sr", "6b", 0, 0.5, 0.5], ["Ir", "8c", 0.1279, 0.1279, 0.1279], ["Ga", "8c", 0.3086, 0.3086, 0.3086]], "relaxed_in": "r²SCAN", "starting_structure": "a calculated one from the Materials Project"}, "ground_state": {"method": "r²SCAN", "program": "dft", "energy_above_hull_meV_per_atom": 6, "magnetic_order": "none"}, "notes_on_the_results": {"notes": ["Its heat of solution on Ir is −0.18 eV, counted from fcc Cu (space group Fm-3m), so dissolving it gives off heat. That is for the growth of the host that favours the solute most, with a chemical potential, counted from the element at 0 K, of −0.78 eV for Ir, in equilibrium with solid SrIr₂Ga₂ (structure by analogy) and solid SrGa₂ from the Materials Project. The heat would be 0.52 eV on Ga and 2.36 eV on Sr, in the growth that favours each. So those differences needn't be site preferences. The Cu prefers the site of Ir to that of Ga by 1.03 eV where the host is grown poorest in Ir or Sr, and the site of Ir to that of Ga by 0.36 eV where it is poorest in Ga. At saturation the heat on Ir is −0.14 eV, with chemical potentials, counted from the elements at 0 K, of −0.04 eV for Cu and −0.78 eV for Ir, in equilibrium with solid SrIr₂Ga₂ (structure by analogy), solid SrIrGa from OQMD, solid SrGa₂ from the Materials Project and solid SrCu₂Ga from the Materials Project. That heat depends on how stable solid SrIr₂Ga₂ and solid SrIrGa really are, for which only a predicted structure was used. With little or no cost even then, it may dissolve far beyond the dilute limit, or form a compound that isn't listed.", "With the Cu on Ir, relaxing moves the nearest atoms: 4 Ga by between 0.03 Å inwards and 0.10 Å outwards; 3 Ir by 0.04 Å inwards. The Cu ends 0.07 Å off the site, and as nearest neighbours has 4 Ga at 2.47 to 2.65 Å and 3 Ir at 2.71 Å. By the cell's stress and the host's bulk modulus, each atom of Cu would shrink the crystal by 0.4 Å³, or 2% of a mean atom's volume. The Cu has next to no moment.", "On Ga the Cu would change the volume by −1.5 Å³, and has 4 Ir at 2.41 to 2.61 Å. On Sr it would change the volume by −11.2 Å³, and has 8 Ga at 2.68 to 4.02 Å, 4 Ir at 2.82 to 3.45 Å and 4 Sr at 3.63 Å.", "No site between the atoms was calculated. Each cell was relaxed again after the Cu had been pushed 0.3 Å off its place, so that no symmetry could hold it. That gained no more than 0.02 eV. A lower form may still have been missed. Zero-point motion and the entropy of vibrations are left out."]}, "run_times": {"this_property": ["Choice of a supercell: 2 s on 16 vCPUs (AMD EPYC).", "r²SCAN single point, 9 runs: from 47 s (11 atoms, 810 k-points) to 5.3 min (55 atoms, 162 k-points) on 16 vCPUs (AMD EPYC), summing to 19 min.", "r²SCAN relaxation in a fixed cell, 9 runs (55 atoms, 16 k-points): from 47 s (5 steps) to 1.8 min (6 steps) on 16 vCPUs (AMD EPYC), summing to 10 min.", "Together these used 7.9 vCPU-hours.", "Its runs, timed or not, include those on the perfect crystal, but not any shared ones behind its elements' energies and its competing phases."]}}